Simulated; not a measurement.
{"formula": "RbKCoO3", "space_group": "P2_1/m", "property": "orbital make-up of the electronic states", "method": {"name": "r²SCAN+U (U = 2.3 eV on Co), with Löwdin's projections of the states", "program": "our DFT code", "known_error": "In our tests on eleven compounds of Cr to Ni, VASP's U, which acts on other orbitals than our DFT code's, gave the d states 1 to 9 points more of the valence edge, in one made the lowest empty state another band's, and moved the d states' centre up by up to 0.4 eV and the anion's p down by up to 0.6 in the five where those were compared, while another choice of orbitals often changes a share by 10 to 60% of itself."}, "notes": ["Our DFT code projects the states on free atoms' orbitals, made orthogonal by Löwdin's method, and our own script averages over energy, so counts and shares are approximate.", "A shell's centre is the mean energy of the middle 80% of its filled states, over all its element's atoms, and its marks are the means around their 10% and 90% points. Its count includes its share of the bonds, so a formally empty shell has one too.", "What a shell has below the lowest energy that is counted, as in the 2s bands of N, O and F, is left out, so its count can be short.", "Energies are from the valence-band top, and states are counted down to −12 eV, or −17 for Rb 4p and K 3p. A shell may have gaps between its marks, so its centre is a mean and needn't be a level. Weight in a distant band can pull a mark far out, and the centre too.", "The U lowers the filled states of the shell that it acts on and raises the empty ones, so these figures depend on its size.", "The shares of the highest filled and the lowest empty state are means over any states that are degenerate with them. Those within 0.3 eV can differ, since a flatter band nearby can outweigh that state.", "The rest of the states lies in shells that aren't named, such as most elements' outer s, or in no orbital, as between the atoms. Most metals' empty p shells aren't projected on, so their neighbours' counts and shares take in part of that weight.", "These states are calculated without spin–orbit coupling, which would split Rb 4p.", "The remaining notes are on the crystal's structure and ground state.", "In our tests on oxides, the gap in r²SCAN with a U missed measured ones by 0.5 eV on average, and was about as often too wide as too narrow.", "r²SCAN+U can choose the wrong magnetic order, or give one to a crystal that really has none."], "caution": "The crystal's structure or ground state is in some doubt; see the notes after the results.", "structure": {"cell": {"a": 6.035, "b": 5.337, "c": 6.212, "beta": 109.13}, "sites": [["Rb", "2e", 0.1857, 0.25, 0.0046], ["K", "2e", 0.5123, 0.25, 0.6858], ["Co", "2e", 0.9295, 0.25, 0.4219], ["O", "2e", 0.6967, 0.25, 0.1562], ["O", "4f", 0.1393, 0.0004, 0.3978]], "relaxed_in": "r²SCAN+U (U = 2.3 eV on Co)", "starting_structure": "a calculated one from the Alexandria database"}, "values": {"filled_shells": {"Rb 4p": {"electrons_per_atom": 5.9, "centre_eV": -10.15, "lower_mark_eV": -10.5, "upper_mark_eV": -9.8}, "K 3p": {"electrons_per_atom": 5.9, "centre_eV": -12.87, "lower_mark_eV": -13.0, "upper_mark_eV": -12.7}, "Co 3d": {"electrons_per_atom": 6.9, "centre_eV": -4.04, "lower_mark_eV": -5.9, "upper_mark_eV": -0.9}, "O 2p": {"electrons_per_atom": 5.0, "centre_eV": -2.29, "lower_mark_eV": -5.0, "upper_mark_eV": -0.5}}, "shares_within_0.3_eV_of_the_valence_band_top_percent": {"O 2p": 70, "Co 3d": 26, "the rest": 4}, "shares_within_0.3_eV_of_the_conduction_band_bottom_percent": {"O 2p": 59, "Co 3d": 36, "the rest": 5}, "shares_of_the_highest_filled_state_percent": {"O 2p": 77, "Co 3d": 20, "the rest": 3}, "shares_of_the_lowest_empty_state_percent": {"O 2p": 57, "Co 3d": 36, "the rest": 6}}, "ground_state": {"method": "r²SCAN+U", "program": "our DFT code", "energy_above_hull_meV_per_atom": 39, "magnetic_order": "antiferromagnetic"}, "notes_on_the_results": {"notes": ["The highest energy at which Rb 4p holds most of the states is −9.78 eV, and the next band begins 3.70 eV above that. The highest energy at which K 3p holds most of the states is −12.68 eV, and the next band begins 2.15 eV above that.", "The remaining notes are on the crystal's structure and ground state.", "The electrons with a U may settle in several states, and this is the lowest that a search found in this cell."]}, "run_times": {"this_property": ["Our DFT code, r²SCAN+U single point with density of states (12 atoms, 150 k-points, 1,100-point k-mesh for the density of states, spin-polarised): 2.1 min on 16 vCPUs (Intel Xeon)."]}}